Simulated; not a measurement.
{"film": "amorphous InGaZnO₄", "defect": "one H in an oxygen vacancy", "series": "Single H atoms in oxygen vacancies in amorphous InGaZnO₄, from site to site", "method": "Plane-wave PAW DFT in our DFT code, at the one k-point (¼, ¼, ¼) and at the film's own fixed lattice. r²SCAN found the structures, with the middle of a smooth cutoff at 330 eV in the searches and then at 540 eV. HSE06, DD-PBE0 and HISS are single points at those structures, at 510 eV. DD-PBE0 has 1/ε∞ = 0.276 of exact exchange, by the film's calculated ε∞, and HISS is a double range-separated hybrid. An even number of electrons was relaxed without spin, and then tested for a lower magnetic state in r²SCAN, but in the hybrids only at saddles with a narrow gap. \"HSE06, relaxed\" is no single point, but has each structure converged again in HSE06. At each charge DFT relaxed starting structures about the site, and for a full shell that stayed there a learned potential proposed more. The lowest form at the site was taken, which needn't be the lowest in the cell. Where hops were searched, it then settled, step by step, into any lower minimum that it reaches with its electrons kept, either over less than 0.2 eV or, if that minimum is no hop away, by a way no higher than its lowest hop. Values are for the settled form unless they say otherwise. Only forms with the H on metal were searched, and a hydroxyl beside trapped electrons may lie lower. Further electrons count as the defect's if a metal within 4.2 Å of the H has a good share of them, so their trap may be a new bond beside it. Some starts at −1 moved metals or an O by 1 to 3 Å to make room for one, and how fast such a form arises is unknown. The learned potential followed up only the first round of those starts, and only where that gave a new or lower form. A formation energy has the Fermi level at the conduction edge, counts O from ½O₂ and H from ½H₂ at rest, and has Kumagai and Oba's correction for a charge's images. A level (q/q′) is the Fermi level at which those charges tie. Levels are counted from the same method's conduction edge in the perfect cell, with its atoms at rest, so a negative one is in the gap and a positive one in the band. That edge is at Γ, from a 2×2×2 mesh. Electrons that spread over more than a quarter of the atoms are the band's, and give no value. Atoms' shares and charges, lengths and harmonic wavenumbers are r²SCAN's. A free energy adds the ideal gas and three modes for each atom that comes or goes, and no other change in the film's vibrations or edges. To see whether the glass itself had relaxed, each full shell's form was undone, with any missing O put back in the best of up to 25 holes. A form one hop away wasn't, and may include such a gain. It's the end of one of the lowest few hops, and others may end lower. In, Ga and Zn count as bonded to O within 2.65, 2.35 and 2.5 Å, and to H within 2.45, 2.2 and 2.25. A bond to O is broken or made if it passes that by 0.15 Å on both sides. Coordinates are in Å from the O, the vacant site, the H or the middle of two H.", "film's_making": "The film is modelled by 8 cubic, periodic and stoichiometric cells of 168 atoms, with no surface and no hydrogen of their own. A learned potential cooled each from a melt, at 10 K/ps from 1,900 to 700 K, at no pressure. r²SCAN relaxed the cells to zero pressure, though a cube keeps a shear stress of about 1 GPa, and aged them: it put a vacancy (neutral, and +2) or a proton at each O, or a hydride beside each metal atom, relaxed, undid that and relaxed again, and kept any form that was over 0.04 eV lower with no O–O or metal–metal bond. A wider search can still find lower ones. A sputtered or ALD film isn't made so, and its structure may differ.", "known_errors": "At 34 sites r²SCAN's search was repeated with twice the effort and another seed. Of their 60 forms, 49 kept their energy within 0.05 eV. Seven came out lower, by up to 0.4 eV (about 30% of r²SCAN's gap), and four higher, by up to 0.75. Forms in five compositions were relaxed again in cells eight times as large, in r²SCAN at the lower cutoff and with no new search. Some bare vacancies then gave their electrons to the band, and fell by 0.4 to 1.5 eV (30% of r²SCAN's gap or more), so the small cell can hold forms that a film wouldn't. They were all three neutral ones whose filled level lay within 0.3 eV of the conduction edge, three of 13 from there to 0.7, and seven of nine at +1 within 0.6, but none of 13 deeper forms. With electrons kept at the defect, 39 levels moved by 0.05 eV (root mean square; 4% of that gap), and 81 formation energies by 0.06, but 20 others, in which more than five atoms move over 0.5 Å, by 0.18 (15%). At the same structures, 16 r²SCAN levels differed in VASP by 0.04 eV, and 40 formation energies by 0.07 (root mean squares; 3 and 5% of the gap). From each method's conduction edge, 29 levels lay on average 0.57 eV higher in r²SCAN than in the RPA with G₀W₀'s edge, and 0.40 higher in HSE06 (19 and 14% of G₀W₀'s gap). DD-PBE0's and HISS's differed from the RPA's by 2 and 5% of it (root mean squares), though their gaps are 17% wider. Those tests were made before starts that rearrange the film were added at −1. With about twice the starts, that form's energy then stayed within 0.05 eV at 11 of 16 sites, fell at two, by up to 0.7 eV (about half of r²SCAN's gap), and rose at three, by up to 0.5. In cells eight times as large, 20 forms with two electrons trapped beside one H were relaxed again too. Five of the nine whose filled level lay over r²SCAN's conduction edge or within 0.3 eV of it gave them to the band, but none of 11 deeper ones. With their electrons kept, their levels moved by 0.05 eV (root mean square; 3% of r²SCAN's gap). ", "lab_check": "We found no measured thermodynamic level or formation energy of this defect in an amorphous film, so those and their trends with composition are unchecked. In crystalline ZnO, r²SCAN makes H on an O site a shallow donor, as is observed. Five of hydrogen's harmonic wavenumbers in crystalline ZnO and In₂O₃ were 5.3% from measured ones in r²SCAN (root mean square, with the stretches' anharmonicity taken out), which just misses our bar of 5%. This defect's two were 8% low and 5% high. HSE06's gap of amorphous InGaZnO₄ is 21% under measured ones, and DD-PBE0's and HISS's are 8 to 9% over.", "cell": {"atoms": "In24 Ga24 Zn24 O96", "side_Å": 12.84, "film's_density_g/cm³": 5.84}, "site": "cell 5, site 102 (In2GaZn), an O that was chosen at random, apart from its cell's others", "that_O_in_the_perfect_film": {"its_metals_(and_how_many_O_each_has)": "Zn at 1.97 Å (4 O), Ga at 2.01 Å (6 O), In at 2.11 Å (5 O), In at 2.54 Å (5 O)", "Bader_charge_e": -1.3, "electron's_potential_energy_over_the_mean_at_O_eV": 0.4, "atoms_within_3.5_Å_xyz": "O 0.00 0.00 0.00; Zn 1.63 -0.09 -1.10; Ga -0.36 -0.62 1.87; In -0.48 2.04 0.20; In -2.49 -0.29 -0.46; O -0.90 1.18 2.23; O -2.01 -1.39 1.24; O 1.53 -0.45 2.49; O 1.06 -1.29 -2.49; O -2.46 1.74 -0.23; O -0.25 2.39 -1.92; O 3.08 -0.33 0.23; O 0.36 -2.62 1.69; Zn -0.65 -2.22 -2.17; Ga 2.70 0.76 1.68; O 2.17 2.32 0.93; O -2.14 -1.02 -2.46"}, "cell's_gap_eV": {"r²SCAN": 1.36, "HSE06": 2.48, "DD-PBE0": 3.43, "HISS": 3.39, "HSE06, relaxed": 2.52}, "calculated_static_permittivity_in_the_correction": 13.1, "charges": [{"charge": "+1", "starting_structures": "24", "hydrogen_is": "H on metal", "hydrogen": [{"nearest_O_Å": 2.758, "its_metals": "Zn at 1.76 Å (3 O), In at 1.89 Å (4 O)", "Bader_charge_e": -0.47}], "from_the_chosen_site_Å": 0.49, "film's_change": {"furthest_move": "In by 0.24 Å"}, "atoms_within_3.5_Å_xyz": "H 0.00 0.00 0.00; Zn 1.39 -0.30 -1.04; In -0.78 1.70 0.28; Ga -0.75 -0.98 2.24; O -1.22 0.84 2.32; O 2.73 -0.62 0.36; O 0.67 -1.56 -2.27; O -0.63 2.08 -1.82; O 1.13 -0.74 2.55; O 1.87 2.04 1.07; Ga 2.35 0.47 1.81; O -2.30 -1.58 1.31; O -2.78 1.42 -0.07; In -3.09 -0.55 -0.31; O 2.25 1.30 -1.92; Zn -1.08 -2.53 -2.02; O -0.02 -2.92 1.84", "H's_wavenumbers_cm⁻¹": [1414, 899, 653], "formation_energy_eV": {"r²SCAN": 2.98, "HSE06": 3.0, "DD-PBE0": 3.42, "HISS": 3.59, "HSE06, relaxed": 3.04}, "of_which_the_images'_correction_in_r²SCAN_eV": 0.12, "to_add_for_a_free_energy_eV": {"for its H, against 0.05 bar of H₂": {"100 °C": 0.3, "250 °C": 0.42}, "note": "Those two gases can't be in equilibrium together. In H₂, water sets a far lower potential for O, which wasn't calculated."}}, {"charge": "0", "starting_structures": "10, of which 7 gave electrons to the conduction band", "hydrogen_is": "H on metal", "hydrogen": [{"nearest_O_Å": 2.644, "its_metals": "Zn at 1.73 Å (3 O), In at 1.93 Å (4 O)", "Bader_charge_e": -0.46}], "trapped_electrons": {"of_the_highest_filled_level": "In with 3 O has 32% (and gains 0.58 e), In with 4 O has 5% (and gains 0.19 e)", "closest_of_those_metals": "In–In at 3.17 Å, against 3.14 in the perfect film"}, "from_the_chosen_site_Å": 0.77, "film's_change": {"furthest_move": "O by 2.03 Å", "move_over_0.5_Å": "3 O", "bonds_broken": "4 In–O, 1 Ga–O and 1 Zn–O", "bonds_made": "4 In–O and 1 Ga–O"}, "trapped_electrons'_Kohn–Sham_level_eV": {"r²SCAN": -0.83, "HSE06": -1.5, "DD-PBE0": -2.39, "HISS": -2.17, "HSE06, relaxed": -1.39}, "formation_energy_eV": {"r²SCAN": 4.47, "HSE06": 4.59, "DD-PBE0": 4.68, "HISS": 5.25, "HSE06, relaxed": 4.55}}, {"charge": "−1", "starting_structures": "122, of which 67 gave electrons to the conduction band, 5 trapped their charge elsewhere in the film and 5 went to another place or bonding", "hydrogen_is": "H on metal", "hydrogen": [{"nearest_O_Å": 2.671, "its_metals": "Zn at 1.67 Å (3 O), In at 2.01 Å (4 O)", "Bader_charge_e": -0.48}], "trapped_electrons": {"of_the_highest_filled_level": "In with 3 O has 27% (and gains 0.85 e), In with 4 O has 9% (and gains 0.31 e), Zn with 4 O has 6% (and gains 0.12 e)", "closest_of_those_metals": "In–In at 2.87 Å, against 3.14 in the perfect film"}, "from_the_chosen_site_Å": 0.9, "film's_change": {"furthest_move": "O by 2.23 Å", "move_over_0.5_Å": "6 O, 2 Ga and 1 In", "bonds_broken": "6 In–O, 2 Ga–O and 2 Zn–O", "bonds_made": "5 In–O, 4 Ga–O and 2 Zn–O"}, "atoms_within_3.5_Å_xyz": "H 0.00 0.00 0.00; Zn 1.15 -0.62 -1.04; In -1.33 1.50 0.13; Ga -0.93 -1.30 2.01; O -1.58 0.46 2.10; O -0.97 1.64 -2.02; O 2.56 -1.04 0.29; Ga 2.18 0.08 1.73; O 0.88 -1.02 2.45; O 2.05 1.76 1.11; O 2.03 0.93 -2.02; O 0.51 -1.93 -2.29; O -2.14 -2.03 0.71; In -3.13 -0.59 -0.65; O -0.22 3.28 0.47; Ga 0.48 1.40 -3.05", "H's_wavenumbers_cm⁻¹": [1502, 834, 581], "trapped_electrons'_Kohn–Sham_level_eV": {"r²SCAN": -0.59, "HSE06": -1.24, "DD-PBE0": -2.1, "HISS": -1.8, "HSE06, relaxed": -1.3}, "formation_energy_eV": {"r²SCAN": 4.18, "HSE06": 3.92, "DD-PBE0": 3.6, "HISS": 4.15, "HSE06, relaxed": 3.87}, "of_which_the_images'_correction_in_r²SCAN_eV": 0.04, "to_add_for_a_free_energy_eV": {"note": "Those two gases can't be in equilibrium together. In H₂, water sets a far lower potential for O, which wasn't calculated."}}], "level_(+1/−1)_from_the_conduction_edge_eV": {"r²SCAN": 0.6, "HSE06": 0.46, "DD-PBE0": 0.09, "HISS": 0.28, "HSE06, relaxed": 0.42}, "stable_charge_at_the_conduction_edge,_before_any_hop": {"r²SCAN": "+1", "HSE06": "+1", "DD-PBE0": "+1", "HISS": "+1", "HSE06, relaxed": "+1"}, "those_methods_agree_on_it": true, "formation_energy_of_this_site's_vacancy_with_no_H,_before_any_settling_elsewhere,_by_charge_eV": {"+2": {"r²SCAN": 3.61, "HSE06": 3.84, "DD-PBE0": 4.69, "HISS": 4.87, "HSE06, relaxed": 3.91}, "0": {"r²SCAN": 3.63, "HSE06": 3.4, "DD-PBE0": 3.46, "HISS": 3.84, "HSE06, relaxed": 3.39}}, "energy_of_filling_it_from_H₂,_for_each_H,_with_electrons_at_the_conduction_edge_eV": {"from charge 0 to +1": {"r²SCAN": -0.64, "HSE06": -0.4, "DD-PBE0": -0.04, "HISS": -0.25, "HSE06, relaxed": -0.36}, "from charge +2 to +1": {"r²SCAN": -0.62, "HSE06": -0.84, "DD-PBE0": -1.27, "HISS": -1.28, "HSE06, relaxed": -0.87}}, "notes": ["At charge −1, the film doesn't go back once the defect is undone, but in r²SCAN stays 1.33 eV over where it began."], "note_on_the_runs": "A run of rough relaxations has up to four, with the time of all and the steps of the longest.", "run_times": ["rough r²SCAN relaxations of a search, in our DFT code, 68 runs (168 atoms): 52 to 3,277 s each on 4 vCPUs (AMD EPYC, AMD EPYC 9755, Intel Xeon).", "relaxations with a learned potential, and not DFT, 2 runs (168 atoms): 7 to 9 s each on one shared H100.", "rough r²SCAN relaxations of a search, in our DFT code, 8 runs (168 atoms): 36 to 278 s each on 8 vCPUs (AMD EPYC, Intel Xeon).", "r²SCAN relaxation and single point, in our DFT code, 5 runs (168 atoms): 161 to 863 s each on 8 vCPUs (AMD EPYC, AMD EPYC 9755).", "single points in HSE06, DD-PBE0, HISS, with the search for lower states, in our DFT code, 4 runs (168 atoms): 38 to 113 s each on one H100.", "HSE06 relaxation and single point, in our DFT code, 3 runs (168 atoms): 23 to 57 s each on one H100.", "HSE06 relaxation and single point, in our DFT code, 2 runs (168 atoms): 19 to 25 s each on one H200.", "r²SCAN force constants by finite differences, in our DFT code, 3 runs (168 atoms): 211 to 312 s each on 8 vCPUs (AMD EPYC, AMD EPYC 9755).", "the molecule O₂ in each method, in our DFT code (2 atoms): 231 s on 8 vCPUs (AMD EPYC).", "the molecule H₂ in each method, in our DFT code (2 atoms): 114 s on 8 vCPUs (AMD EPYC).", "r²SCAN relaxation and single point, in our DFT code (168 atoms): 12 s on one H200.", "single points in HSE06, DD-PBE0, HISS, with the search for lower states, in our DFT code (168 atoms): 46 s on one H200.", "single points in r²SCAN, HSE06, DD-PBE0, HISS, with the search for lower states, in our DFT code (168 atoms): 130 s on one H100.", "single points in HSE06, with the search for lower states, in our DFT code (168 atoms): 35 s on one H200."]}